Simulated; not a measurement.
{"formula": "RbSrNpCl6", "space_group": "P-31c", "property": "relaxed structure and formation energy", "method": {"name": "r²SCAN+U (U = 1 eV on Np)", "program": "dft", "known_error": "On 18 oxides and halides of Np and Pu in our tests, each left out of the fit of its elements' energies, it missed measured formation enthalpies by 0.04 eV per atom on average, but, partly against estimated enthalpies, it put some halides 0.05 to 0.27 too low."}, "notes": ["A learned potential took the relaxation's first steps, and DFT finished it. No distortion of lower symmetry was looked for, except any that an order of spins or orbitals brings, so the crystal may be unstable against one.", "The values with spin–orbit coupling rest on a further run, with no atom moved and the spins started along c. All the others leave it out.", "The hull is built from a list of measured and predicted phases of these elements, in the same method. Most of those were relaxed by a learned potential and then loosely by DFT, which in a few left the potential's cell as it was.", "The energies of the metals with a U, and of O₂, F₂ and Cl₂, each have a shift that is fitted to measured formation enthalpies.", "In our tests on halides, partly against estimated enthalpies, the method favoured trivalent Np too much, by up to 0.25 eV per atom, which bears on the energy above the hull.", "The formation energy is relative to bcc Rb, fcc Sr (ferromagnetic in r²SCAN, unlike the real metal; the moments lower that metal by about 8 meV per Sr atom), Np's fitted energy and Cl₂'s fitted energy.", "Our list of phases has no other structure of this formula, so none was compared.", "The moments on neptunium are the spins alone, without the orbital moment, which opposes the spin and is usually as large or larger. The real moments on neptunium, and their order, may be quite different, or they may vanish.", "Neptunium has no stable isotope, so this crystal is radioactive.", "The formation energy isn't corrected for spin–orbit coupling.", "In our tests on NpO₂ and PuO₂, the gap in r²SCAN+U was 0.9 to 1.4 eV too narrow (against the measured gaps in McCleskey et al., J. Appl. Phys. 113, 013515, 2013).", "With spin–orbit coupling a gap in r²SCAN+U is usually too narrow, so it needn't be nearer the real one than the gap without.", "r²SCAN+U can choose the wrong magnetic order, or give one to a crystal that really has none."], "caution": "Some of these results are doubtful; see the notes after them.", "values": {"formation_energy_eV_per_atom": -2.496, "energy_above_hull_meV_per_atom": 60, "band_gap_eV": 2.92, "gap_is_direct": false, "least_direct_gap_eV": 2.93, "density_g_per_cm3": 3.14, "volume_Å3_per_atom": 36.54, "magnetic_order": "ferromagnetic", "kind_of_order_is_decided_in_this_method": false, "net_moment_μB_per_formula_unit": 4.0, "band_gap_with_spin_orbit_eV": 2.76, "dimensions_of_bonding": 3, "is_polar": false, "nearest_neighbours_Å": {"Np–Cl": 2.77, "Sr–Cl": 2.9, "Rb–Cl": 3.32}, "neighbours": {"Rb": "6 Cl at 3.32 Å [RbCl₆ octahedron]", "Sr": "6 Cl at 2.90 Å [SrCl₆ octahedron, angles 78 to 95°]", "Np": "6 Cl at 2.77 Å [NpCl₆ octahedron, angles 82 to 93°]", "Cl": "1 Np at 2.77 Å, 1 Sr at 2.90 Å and 1 Rb at 3.32 Å"}, "lowest_mixture_of_other_formulas": [{"formula": "Rb2NpCl5", "space_group": "Pnma", "share_of_atoms": 0.444, "formation_energy_eV_per_atom": -2.394, "structure_is_by_analogy": true}, {"formula": "SrCl2", "space_group": "Fm-3m", "share_of_atoms": 0.333, "formation_energy_eV_per_atom": -2.837, "structure_is_from": "the Materials Project"}, {"formula": "NpCl3", "space_group": "P6_3/m", "share_of_atoms": 0.222, "formation_energy_eV_per_atom": -2.461, "structure_is_from": "the Materials Project"}], "energy_above_that_mixture_meV_per_atom": 60}, "structure": {"cell": {"a": 7.527, "c": 13.407}, "sites": [["Rb", "2b", 0, 0, 0], ["Sr", "2c", "1/3", "2/3", 0.25], ["Np", "2d", "2/3", "1/3", 0.25], ["Cl", "12i", 0.0129, 0.373, 0.6373]], "relaxed_in": "r²SCAN+U (U = 1 eV on Np)", "before_relaxation": {"source": "a calculated one from the Alexandria database", "space_group": "P-31c", "cell": {"a": 7.504, "c": 13.921}, "sites": [["Rb", "2b", 0, 0, 0], ["Sr", "2c", "1/3", "2/3", 0.25], ["Np", "2d", "2/3", "1/3", 0.25], ["Cl", "12i", 0.0167, 0.3773, 0.6399]]}}, "notes_on_the_results": {"notes": ["Through its 6 Cl, Sr shares edges with 3 Np. Through its 6 Cl, Np shares edges with 3 Sr. That count leaves out Rb.", "The magnetic order is undecided, since the lowest states are too close to rank with confidence. The spins lie 7.5 Å or more apart and hardly couple, so they would be paramagnetic at all but the lowest temperatures.", "Occupations of the f shells' natural orbitals, out of 1 for each spin, with U = 1 eV on Np: Np, majority 1.00 × 2, 0.99 × 2, 0.04, 0.02 × 2 and minority 0.04, 0.03 × 2, 0.01 × 3, 0.00. These 5f orbitals are found without spin–orbit coupling, which would mix them, so the real states are combinations of them.", "The electrons with a U may settle in several states, and this is the lowest that a search found in this cell.", "The band gap is indirect, from Γ to M. Both edges of the gap belong to the majority spin. The least direct gap within one spin lies at M."]}, "run_times": {"relaxation_and_ground_state": ["The learned potential PET-OMat, first guess at the structure, which DFT may not use (18 atoms): 9 s on 4 vCPUs (AMD EPYC).", "r²SCAN+U single point, 7 runs (18 atoms, spin-polarised): from 43 s (12 k-points, light settings) to 2.5 min (18 k-points) on 4 vCPUs (Intel Xeon), summing to 9.2 min.", "r²SCAN+U single point, 4 runs (36 atoms, spin-polarised, light settings): from 20 s (9 k-points) to 81 s (16 k-points) on 16 vCPUs (Intel Xeon), summing to 3.6 min.", "r²SCAN+U search for the lowest filling of the orbitals, 2 runs (18 atoms, 2×2×2 k-mesh, spin-polarised, light settings): 40 to 90 s each on 4 vCPUs (Intel Xeon).", "r²SCAN+U relaxation, 3 runs (18 atoms, spin-polarised): from 72 s (75 k-points, 2 steps) to 3.5 min (18 k-points, 9 steps) on 16 vCPUs (Intel Xeon), summing to 7.0 min.", "r²SCAN+U single point with band energies, 3 runs (18 atoms, spin-polarised): from 41 s (12 k-points, bands at 11 k-points) to 56 s (75 k-points, bands at 30 k-points) on 16 vCPUs (Intel Xeon), summing to 2.5 min.", "r²SCAN+U+SOC single point with band energies, 2 runs (18 atoms, 12 k-points): 2.8 min (bands at 11 k-points) and 9.3 min (with a search for the band edges over many further k-points) on 16 vCPUs (Intel Xeon).", "Together these used 7.5 vCPU-hours."]}}